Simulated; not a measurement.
{"formula": "CoF3", "space_group": "I4/mcm", "property": "Bader charges", "method": {"name": "r²SCAN+U (U = 2.3 eV on Co), with Bader's analysis of the density", "program": "our DFT code", "known_error": "In our tests on over 100 crystals, our DFT code's and VASP's mean charges of an element differed by 0.01 e in the median, and by about 0.3 e at most, in perchlorates, where our DFT code's match a calculation with all the electrons."}, "notes": ["A Bader charge is not an oxidation state: in a salt it's usually smaller, and in an alloy it also counts how the atoms share the space.", "Our own script averages the atoms' charges, and gives any maximum of the density on a bond between two like atoms of a non-metal or metalloid to those atoms.", "The remaining notes are on the crystal's structure and ground state.", "In our tests on five chlorides and bromides, the gap in r²SCAN with a U was up to 1.5 eV too narrow. We have tested no fluoride, whose gap may be several eV too narrow.", "r²SCAN+U can choose the wrong magnetic order, or give one to a crystal that really has none."], "values": {"mean_charges_e": {"Co": 2.05, "F": -0.68}, "mean_basin_volumes_Å3": {"Co": 7.1, "F": 14.7}}, "structure": {"cell": {"a": 5.371, "c": 15.316}, "sites": [["Co", "8g", 0, 0.5, 0.125], ["F", "4b", 0, 0.5, 0.25], ["F", "4d", 0, 0.5, 0], ["F", "16l", 0.2424, 0.7424, 0.125]], "relaxed_in": "r²SCAN+U (U = 2.3 eV on Co)", "starting_structure": "a calculated one from the Materials Project"}, "ground_state": {"method": "r²SCAN+U", "program": "our DFT code", "energy_above_hull_meV_per_atom": 18, "magnetic_order": "antiferromagnetic"}, "notes_on_the_results": {"notes": ["The basins leave out 7% of the cell, where the density is under 0.001 electrons per bohr³.", "The remaining notes are on the crystal's structure and ground state.", "The crystal lies 18 meV per atom above another structure of this formula, in space group C2/c."]}, "run_times": {"this_property": ["Our DFT code, r²SCAN+U single point with Bader charges (32 atoms, 100 k-points, spin-polarised): 31 s on 16 vCPUs (AMD EPYC)."]}}